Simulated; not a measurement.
{"formula": "As2Se2S", "space_group": "R-3m", "property": "surface energy and band edges", "of": {"face": "(1 0 -1 7)", "termination": "Se, with As at 0.50 Å beneath it as cut"}, "method": {"name": "r²SCAN+rVV10 on a slab, with HSE06 for the band edges that are marked so", "program": "dft", "known_error": "In our tests on ten faces, ionisation energies were on average 0.4 eV off in HSE06 and 0.8 in r²SCAN, and up to 1.1 and 1.7 too low (MgO), and seven faces' affinities 0.3 and 0.4 eV off on average, and up to 0.9 and 1.2; the surface energy is untested."}, "notes": ["Layers, chains or molecules can stay where the learned potential left them, with forces under the limit, so the outer atoms' moves are unsure.", "The cut breaks 9.0 As–S (2.70 Å) and 4.5 As–Se (2.60 Å) bonds per nm², for the two new faces together.", "The slab is bare and stoichiometric. A learned potential (PET-OMat) chose its cut and starting positions, from which r²SCAN+rVV10 relaxed it, with its middle held. A reconstruction may have been missed."], "caution": "Some of these results are doubtful; see the notes after them.", "structure": {"cell": {"a": 3.718, "c": 27.74}, "sites": [["As", "6c", 0, 0, 0.3924], ["Se", "6c", 0, 0, 0.2212], ["S", "3a", 0, 0, 0]], "relaxed_in": "r²SCAN+rVV10", "starting_structure": "a calculated one from the Alexandria database", "slab": {"atoms": 45, "thickness_A": 22.5, "surface_cell": {"a": 3.72, "b": 12.06, "gamma": 98.9}}}, "values": {"surface_energy_J_per_m2": 0.24, "ionisation_energy_eV": 5.26, "electron_affinity_eV": 4.65, "ionisation_energy_hse06_eV": 5.39, "electron_affinity_hse06_eV": 4.53, "gap_at_face_eV": 0.61, "tensile_surface_stress_averaged_over_directions_N_per_m": 0.1, "outer_atoms_move_out_from_slab_middle_A": {"Se": 0.15}}, "ground_state": {"method": "r²SCAN+rVV10", "program": "dft", "energy_above_hull_meV_per_atom": 46, "magnetic_order": "none"}, "notes_on_the_results": {"notes": ["The surface stress isn't converged with thickness: a thinner slab gives 0.5 N/m.", "The remaining notes are on the crystal's structure and ground state.", "Another structure of this formula, one from our own calculations in space group P1, lies 44 meV per atom below the crystal.", "At its size, the gap in r²SCAN+rVV10 is typically 20 to 40% too narrow, by our tests, and can be under half the real one."]}, "run_times": {"this_property": ["The learned potential PET-OMat, first guess at the structure, which DFT may not use (5 atoms): 9 s on 4 vCPUs (AMD EPYC).", "The learned potential PET-OMat, screening and relaxations of candidate slabs, 3 runs (at most 128 atoms): from 48 s (1 face) to 2.9 min (14 faces) on 16 vCPUs (AMD EPYC), summing to 4.6 min.", "r²SCAN+rVV10 relaxation in a fixed cell (10 atoms, 36 k-points, cell with vacuum, 4 steps): 10 s on 4 vCPUs (Intel Xeon).", "r²SCAN+rVV10 relaxation in a fixed cell, 5 runs (cell with vacuum): from 7 s (15 atoms, 36 k-points, 2 steps) to 75 s (45 atoms, 12 k-points, 9 steps) on 16 vCPUs (AMD EPYC), summing to 3.6 min.", "r²SCAN+rVV10 single point, 6 runs: from 8 s (10 atoms, 64 k-points, cell with vacuum) to 36 s (5 atoms, 336 k-points) on 4 vCPUs (Intel Xeon), summing to 87 s.", "r²SCAN+rVV10 single point, 6 runs (cell with vacuum): from 12 s (30 atoms, 10 k-points) to 38 s (45 atoms, 24 k-points) on 16 vCPUs (AMD EPYC), summing to 2.2 min.", "r²SCAN+rVV10 single point with band energies, 3 runs (cell with vacuum): from 8 s (15 atoms, 64 k-points, bands at 16 k-points) to 67 s (45 atoms, 24 k-points, bands at 26 k-points) on 16 vCPUs (AMD EPYC), summing to 1.7 min.", "r²SCAN+rVV10 single point with band energies, 2 runs (5 atoms, bands at 1 k-point): 6 s (147 k-points) and 6 s (200 k-points) on 4 vCPUs (Intel Xeon).", "HSE06 single point with band energies (5 atoms, 147 k-points, bands at 5 k-points): 14 s on 16 vCPUs (AMD EPYC).", "HSE06 single point, 3 runs (cell with vacuum): from 9 s (10 atoms, 25 k-points) to 72 s (30 atoms, 10 k-points) on 16 vCPUs (AMD EPYC), summing to 2.3 min.", "Together these used 4.0 vCPU-hours.", "These runs were for 3 cuts of its faces together."]}}